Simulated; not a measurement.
{"fragment": "Al(CH2CHCH2)(N(CH3)2)", "formula": "AlC5H11N", "face": "Ni₂Al₃(10-11)", "about": "Part of a network of reactions for the thermal atomic layer deposition of Ni2Al3 on itself. The slab was cut from the crystal at rev-vdW-DF2's lattice (a = 4.023, c = 4.895 Å), and is 8.5 Å thick, with its lowest 56% of atoms held and Al outermost. In rev-vdW-DF2 it had the lowest surface energy of 27 endings of 9 low-index faces that aren't polar, each in its smallest cell, at chemical potentials midway between those of the film's equilibria with its two neighbouring solids. In rev-vdW-DF2's tests of this slab with Cl, CO and an adatom, a finer k-mesh than the energies' moved an energy of adsorption by up to 0.01 eV (0.9%), a wider cell (where the site was the same) by 0.01 eV (0.9%), and more held layers by 0.04 eV (2.9%), where the percentages are of those energies' mean size.", "method": "Plane-wave PAW DFT. rev-vdW-DF2 made the structures and vibrations, from starts that learned potentials proposed, and r²SCAN+rVV10, optB88-vdW and RPBE are single points on those structures. optB88-vdW is close kin to rev-vdW-DF2, so their agreement shows little, and RPBE has no dispersion, so it binds large fragments too weakly. A star marks what is adsorbed. Each fragment is alone in its cell on a clean face, where a film that grows is crowded and rough. Energies are electronic, with no zero-point energy unless they say so. The slab is Al60Ni30, with its lowest 50 atoms held, in a cell of 1.21 nm² by 25 Å, with a dipole correction. Its k-mesh is 2×2 shifted for structures and 3×3 for energies, which are extrapolated from a Gaussian smearing of 0.2 eV. Each energy had a search for lower electronic states. rev-vdW-DF2's also tested for a magnet, and the other methods have spin only where it found one. Free molecules and solids were relaxed in rev-vdW-DF2 too, in cells and meshes of their own, and each method has one cutoff for them and the slab. Atoms count as bonded within 1.22 times the sum of their covalent radii plus 0.1 Å, and hollows of different stacking aren't told apart. Wavenumbers are with the slab held still, so by the reduced mass the stretch of a bond to one of its atoms is too low, by up to about half where that atom is much the lighter.", "search": "The learned potential PET-MAD relaxed 112 starts, which were made by docking it at random sites. It then tried 96 changes to the lowest. Another learned potential relaxed 144 more starts. DFT relaxed 4 of the proposed structures.", "known_errors": ["Against 9 binding energies of H, O and small molecules on Ru, Rh and Ir, derived from measurements, the mean absolute error was 0.33 eV (29% of the mean size) in rev-vdW-DF2, 0.49 (43%) in r²SCAN+rVV10, 0.33 (29%) in optB88-vdW and 0.29 (25%) in RPBE. In rev-vdW-DF2, all of them were too strong. RPBE's error is mostly that of NH₃ and two alkanes, which it binds too weakly or not at all. In rev-vdW-DF2, 7 differences between them of over 0.2 eV (0.61 on average) were 25% off, and 100% had the right sign. So rev-vdW-DF2 missed our pass mark (0.2 eV and 25%, with differences under 50% off and 85% right in sign). Trends between faces are barely tested. No measured case had a halogen, a precursor or a large ligand, or was on Mo or a compound.", "In all 26 whole reactions that were checked against tabulated enthalpies (of metal halides, carbonyls and RuO₄), all four methods put the way from the gaseous precursor to the film too far uphill, by a mean 1.6 to 1.9 eV a molecule (47% to 57% of the mean size). Their spread doesn't show this error, and how it's shared among the steps is unknown.", "A random 75 early fragments were searched again, about three times as hard and from another seed. In rev-vdW-DF2 that found a state over 0.1 eV lower (3% of a mean formation energy) in 6 of them, by at most 0.8 eV. The larger ones among them had had about 50 to 65 starts on PET-MAD, where later ones have 112."], "first_starts_that_became_something_else_on_PET-MAD": {"Al(N(CH3)2)* + CH2CHCH2*": 1}, "formation_energy_eV": {"reaction": "Al(solid) + 5 CH4(g) + NH3(g) → Al(CH2CHCH2)(N(CH3)2)* + 6 H2(g)", "rev-vdW-DF2": 2.29, "r²SCAN+rVV10": 2.75, "optB88-vdW": 2.02, "RPBE": 4.25, "range": "2.23 eV, 79% of their mean size (0.73 eV without RPBE)", "signs": "agree"}, "in_rev-vdW-DF2": {"bonded": "Al to 4 Al; C to 1 Al (×2); N to 1 Al", "bonds_to_the_slab_Å": {"Al1–Al(s)": [2.7, 2.71, 2.72, 2.73], "C2–Al(s)": [2.04], "C5–Al(s)": [2.09], "N14–Al(s)": [2.01]}, "own_bonds_Å": {"C2–C5": 1.53, "Al1–C7": 1.97, "C5–C7": 1.55, "Al1–N14": 1.99, "C10–N14": 1.48, "N14–C15": 1.48}, "bader_charge_e": -1.44, "bader_charges_e": {"Al1": 1.49, "C2": -0.62, "C5": -0.58, "C7": -0.67, "C10": 0.29, "N14": -1.52, "C15": 0.29}, "work_function_eV": {"clean": 3.87, "with_it": 3.7}, "largest_move_of_a_slab_atom_Å": 0.45, "poses_and_their_eV_above_it_on_the_structures_mesh": [["Al to 4 Al; C to 1 Al (×2); N to 1 Al", 0.0], ["Al to 3 Al; C to 1 Al (×2); N to 1 Al", 0.4]], "structure_Å": "Al1 0.00 0.00 1.97; C2 -0.26 -3.66 2.16; H3 -0.57 -4.35 2.96; H4 0.80 -3.41 2.35; C5 -1.08 -2.36 2.19; H6 -2.16 -2.62 2.31; C7 -0.66 -1.33 3.27; H8 0.07 -1.75 3.98; H9 -1.52 -0.96 3.85; C10 2.29 1.53 2.92; H11 2.89 2.46 2.89; H12 2.12 1.26 3.98; H13 2.87 0.72 2.45; N14 1.00 1.70 2.22; C15 0.24 2.77 2.91; H16 0.79 3.73 2.87; H17 -0.74 2.91 2.43; H18 0.07 2.52 3.97; Al(s) -1.66 0.96 0.06; Al(s) 1.58 -0.98 0.02; Al(s) 1.05 1.80 0.22; Al(s) -1.10 -1.74 0.20; Al(s) -0.32 -4.47 0.29"}, "run_times": ["a search for a fragment's poses with the learned potential PET-MAD (108 atoms): 1,405 s on 16 vCPUs (AMD EPYC).", "relaxations with a learned potential, and not DFT (108 atoms): 31 s on one shared H100.", "rev-vdW-DF2 relaxation of a slab, 5 runs (90 to 108 atoms): 31 to 368 s each on 16 vCPUs (AMD EPYC, Intel Xeon).", "rev-vdW-DF2 single point on a slab, with a search for lower electronic states, 3 runs (90 to 108 atoms): 43 to 650 s each on 16 vCPUs (Intel Xeon).", "r²SCAN+rVV10 single point on a slab, with a search for lower electronic states, 2 runs (90 to 108 atoms): 135 to 284 s each on 16 vCPUs (AMD EPYC, Intel Xeon).", "optB88-vdW single point on a slab, with a search for lower electronic states, 2 runs (90 to 108 atoms): 32 to 67 s each on 16 vCPUs (AMD EPYC).", "RPBE single point on a slab, with a search for lower electronic states, 2 runs (90 to 108 atoms): 38 to 42 s each on 16 vCPUs (AMD EPYC).", "rev-vdW-DF2 force constants of an adsorbate by finite differences in the DFT code, 3 runs (108 atoms): 492 to 737 s each on 16 vCPUs (AMD EPYC)."]}